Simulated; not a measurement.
{"formula": "La6InGa", "space_group": "P4/mmm", "property": "magnetic ground state among collinear orders", "method": {"name": "r²SCAN", "program": "dft", "known_error": "On metals with no moment on V to Ni or in an f shell in our tests, it told rightly whether a magnet has a net moment or is an antiferromagnet in 4 of 7, gave moments to 7 of 18 that have no magnetic order, and made weak magnets' moments several times too large. Its competing phases and elements may have used any of our builds. Put on one zero, their energies agreed within 0.13 meV per atom in nine of ten, but about one magnetic run in fifty ended in another state."}, "notes": ["The moments are spins alone, and a site's is that within a sphere whose radius is about 0.4 of its atom's shortest bond.", "A label such as La1 counts that element's sites, in the structure's order.", "The polarisation is averaged over about 0.1 eV."], "caution": "Some of these results are doubtful; see the notes after them.", "structure": {"cell": {"a": 5.012, "c": 10.008}, "sites": [["La", "1a", 0, 0, 0], ["La", "1b", 0, 0, 0.5], ["La", "4i", 0, 0.5, 0.2574], ["In", "1c", 0.5, 0.5, 0], ["Ga", "1d", 0.5, 0.5, 0.5]], "relaxed_in": "r²SCAN", "starting_structure": "a calculated one from the Alexandria database"}, "values": {"magnetic_order": "ferromagnetic", "kind_of_order_is_decided_in_this_method": false, "net_moment_μB_per_formula_unit": 1.31, "magnetisation_T": 0.06, "site_moments_μB": {"La1": 0.1, "La2": 0.18, "La3": 0.13}, "spin_polarisation_at_fermi_level_percent": 14, "list_of_orders": [{"order": "parallel spins (0.1 μB on La)", "energy_meV_per_magnetic_atom": 0}, {"order": "no moments", "energy_meV_per_magnetic_atom": 2.1}]}, "ground_state": {"method": "r²SCAN", "program": "dft", "energy_above_hull_meV_per_atom": 41}, "notes_on_the_results": {"notes": ["By their coarse meshes of k-points, the list's energies can be several meV off.", "The magnetic order is undecided, since the lowest states are too close to rank with confidence. One of them has no moments, and the values are for another. DFT often gives a metal weak moments that the real one lacks, so this one's may not be real.", "This is the lowest state found from eight collinear starts. The list's distances and energies, per La, are from rougher runs with fewer k-points, on the structure relaxed from parallel spins. With the full k-points, and relaxed only where that promised a gain, the best other state lies 1.7 meV per La higher."]}}